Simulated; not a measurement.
{"formula": "Y6Ge2SbSe3", "space_group": "C2/m", "property": "optical response and colour of a metal", "method": {"name": "r²SCAN+rVV10", "program": "dft", "known_error": "In our tests on 21 metals, its reflectance near 633 nm missed the measured one by 4 percentage points in the median, but by 19 to 28 in copper, TiN and AuAl₂, and in an earlier test by 38 in VN."}, "notes": ["The spectrum is that of independent particles, without local fields or spin–orbit coupling. The free electrons' damping isn't calculated, but taken as 0.1 eV. The transitions between bands are smeared by 0.1 eV, and their lifetimes, which would smooth peaks and dips, are left out.", "A reflectance is a flat surface's at normal incidence, and the colour is that of its mirror reflection in daylight. They and ε are means over polarisations. The film is free-standing and has that mean ε, and the sunlight is AM1.5G. The sphere is far smaller than the wavelength, and a value for a range is a mean over photon energy.", "The lowest plasmon is taken as the first energy at which ε₁ rises through zero with an ε₂ under 2, or under 5 if that zero is sharp. The strongest peak of energy loss can lie far higher."], "structure": {"cell": {"a": 18.12, "b": 4.155, "c": 8.333, "beta": 103.06}, "sites": [["Y", "4i", 0.1702, 0, 0.0992], ["Y", "4i", 0.1708, 0, 0.5759], ["Y", "4i", 0.4942, 0, 0.7406], ["Ge", "4i", 0.333, 0, 0.6656], ["Sb", "2a", 0, 0, 0], ["Se", "2c", 0, 0, 0.5], ["Se", "4i", 0.3354, 0, 0.1664]], "relaxed_in": "r²SCAN+rVV10", "starting_structure": "a calculated one from the Alexandria database"}, "values": {"unscreened_plasma_energy_of_free_electrons_eV": 3.17, "least_unscreened_plasma_energy_over_polarisations_eV": 3.0, "polarisation_of_plasmon_and_onset": "none, as they are those of the mean ε", "lowest_plasmon_eV": 0.81, "interband_onset_eV": null, "width_of_clear_window_above_plasmon_eV": 0.0, "reflectance_percent": {"450 nm": 34, "550 nm": 33, "633 nm": 36, "650 nm": 37}, "permittivity_at_633_nm": {"ε1": 6.2, "ε2": 9.8}, "interband_ε2": {"0.5 eV": 0.94, "0.75 eV": 0.83, "1 eV": 3.2, "1.25 eV": 7.5, "1.5 eV": 9.6, "2 eV": 9.5, "3 eV": 8.8, "5 eV": 8.1}, "colour_CIELAB": {"L*": 65, "a*": 2, "b*": 1, "C*": 2}, "sunlight_absorbed_by_an_opaque_piece_percent": 63, "daylight_through_a_10_nm_film_percent": 43, "width_of_hyperbolic_range_eV": 0.0, "absorption_of_a_small_sphere_in_water_um2_per_um3": {"400 to 700 nm": 14, "700 to 1350 nm": 5.2}, "mean_interband_ε2_from_800_to_2500_nm": 4.4}, "ground_state": {"method": "r²SCAN+rVV10", "program": "dft", "energy_above_hull_meV_per_atom": 22, "magnetic_order": "none"}, "notes_on_the_results": {"notes": ["The free electrons' plasma energy is 3.17 eV (3.3 along b, 3.2 at 35° from c and 3.0 at 22° from a). With the transitions between bands, the lowest plasmon lies at 0.81 eV, where the mean ε₁ rises through zero and ε₂, with the free electrons' part, is 3.0. With such a loss a zero counts only if its width is under a fifth of its energy, and this one's width is 0.12 eV, which depends on the assumed damping.", "Up to 8 eV, the mean ε₂ of the transitions between bands has a local peak of 10 at 1.8 eV. It is already over 1 at 0.3 eV, the lowest energy that is looked at, so no onset is given. But it falls under 1 higher up. Counting only energies below 5 eV, it stays there longest from 0.50 eV, and that stretch ends at 0.79 eV. It is over 1 at the plasmon, so no clear window, in which it would stay under 1, opens there.", "Between 0.5 and 5 eV, a small sphere of it in water absorbs with its most prominent peak at 0.76 eV, where its cross-section for each volume is 22 μm² per μm³ and ε is −4.4 + 2.4i for the polarisation that absorbs most. By 5 eV that cross-section has risen further, to 44. The sphere's plasmon needs ε₁ near −3.5 and a small ε₂.", "From 5.87 eV to 6.95 eV, ε₁ is negative for one polarisation and positive for another, and that is the widest of several such stretches. But to count as hyperbolic it has to be larger in size than ε₂ in both, and no such range is 0.05 eV wide. Within that stretch it comes nearest at 6.59 eV, where ε is −1.3 + 7.5i at 49° from c and 1.2 + 7.3i at 36° from a."]}, "run_times": {"this_property": ["r²SCAN+rVV10 single point with independent-particle optics (12 atoms, 240 k-points, 120-point k-mesh for the optics, 195 bands, k·p interpolation between the k-points): 63 s on 16 vCPUs (AMD EPYC)."]}}